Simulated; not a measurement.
{"material": "HfSSe (S–Hf–Se from the bottom) on ZrS₂, parallel", "series": ["One layer on ZrS₂, parallel, on a common lattice: the upper layer changes", "HfSSe (S–Hf–Se from the bottom) on one layer, parallel, on a common lattice: the lower layer changes"], "method": "Plane-wave PAW DFT in VASP, with static nuclei and a dipole correction, for a free-standing stack. It's relaxed in r²SCAN+rVV10 at 380 eV and 12×12 k-points, and again in each of rev-vdW-DF2, optB86b-vdW and LDA, on that method's own lattice. The layers are strained to one lattice, at which their tensions cancel, so there is no moiré. HSE06-D3(BJ) gives single points on the r²SCAN+rVV10 structures, at 350 eV and 9×9 k-points. Levels are generalised Kohn–Sham ones, on the mesh and the lines of symmetry, or for HSE06 on its mesh and at the main method's edges and valleys. Spin–orbit coupling is left out unless it's named, and starts with spin were tried in r²SCAN+rVV10. Each layer's type of structure is assumed, and it may never have been made in that form. The whole upper layer is shifted along the cell's long diagonal, and at each shift only its mean place in the plane is held. Each stacking keeps its symmetry, which in the hollows is threefold. Barriers and stresses are read from a Fourier series through those energies and slopes. Real bilayers switch by moving their walls, so the barrier gives no coercive field. The FFT grids are set by hand, so that compared runs share them, and VASP warns wherever one is under its accurate size.", "definitions": "In the eclipsed stacking the facing anions lie over each other, and the hollow ones are a third and two thirds of the cell's long diagonal from it. A stacking's letters are its planes' sites from the bottom, with capitals for the anions and a space between layers. Two layers are parallel if the sites run the same way from the first plane of each to its second. The binding energy is against the layers alone on the same lattice, per area of one interface, and a spacing is between the facing planes of atoms. The potential's step is the electrostatic potential in the vacuum above less that below, and so is positive where the dipole points up. An electron's vacuum level is that much higher below than above. The polarisation is the dipole per area, which is ε₀ times the step. The moved electrons are those that cross the middle of a gap as the layers are put together.", "known_errors": ["Against measurements, r²SCAN+rVV10's mean absolute error, as a share of their mean, is 16% for the steps of BN's and four dichalcogenides' parallel stacks of 2 to 6 layers (chiefly Wang et al., arXiv:2108.07659, and Cao et al., arXiv:2407.20303; 14 values, mostly too low; 18% in changes between like cases, with 13 of 16 the right way; mark met); 2.8% for a BN bilayer's steps up to 1.7 GPa (arXiv:2609.30491; 5 values, mostly too high; 13% in changes between like cases, with 10 of 10 the right way; mark met); 6% for the splittings at K between the layers of WSe₂ (2 values; 36% in changes between like cases, with 1 of 1 the right way; mark met); 7% for bilayers' shear modes (10 values, mostly too low; 29% in changes between like cases, with 4 of 4 the right way; mark met); 6% for their breathing modes (7 values, mostly too low; 48% in changes between like cases, with 5 of 5 the right way; mark met); 51% for a shear wall's width in WS₂ (Weston et al., arXiv:1911.12664, who don't define it; 1 value, too high; mark missed); 0.3% for hexagonal layers' lattice constants, against their bulk crystals' (11 values, mostly too high; 2.2% in changes between like cases, with 53 of 53 the right way; mark met); 1.6% for the distances between layers' middles, against their bulk crystals' (13 values, mostly too high; 3.4% in changes between like cases, with 67 of 67 the right way; mark met). The marks are our own, and were set beforehand.", "Barriers and binding energies weren't checked against measurements. In an early sample of these bilayers, the bridge's energy differs from the RPA's by 6% (40 cases, and 30% at worst) in r²SCAN+rVV10, and by 77% (40 cases, mostly above, and 124% at worst) in HSE06-D3(BJ). Neither the RPA nor HSE06-D3(BJ) has its own spacings, on which that energy depends steeply.", "The LDA has no long-range dispersion. Its binding energies in an early sample of bilayers differ from r²SCAN+rVV10's by 34% (144 cases, mostly below, and 50% at worst).", "In an early sample, Quantum ESPRESSO differs from VASP by 7% (47 cases, mostly below, and at worst −9.9 against +1.9 mV) in the step, and 11% (56 cases, mostly below, and 18% at worst) in the bridge's energy. Each such percentage is the sum of the differences' sizes over the sum of the values'. A later case can differ by more than the sample's worst.", "A Janus layer's own step differs between the codes through Quantum ESPRESSO's potentials, which were made for PBE. In one MoSSe layer its step is 11% under VASP's with PseudoDojo's and 5% over with SG15's, while harder potentials move VASP's by under 2%.", "Band edges and gaps weren't checked against measurements. These methods' gaps, HSE06's included, are usually under a free layer's quasiparticle gap."], "layers_from_the_bottom": [{"layer": "ZrS₂", "structure": "octahedral (T)", "r²SCAN+rVV10": {"own_lattice_constant_A": 3.677, "strain_percent": 0.14, "size_of_its_own_step_V": 0.0}}, {"layer": "HfSSe (S–Hf–Se from the bottom)", "structure": "octahedral (T)", "r²SCAN+rVV10": {"own_lattice_constant_A": 3.687, "strain_percent": -0.14, "size_of_its_own_step_V": 0.052}}], "symmetry": "The two hollow stackings aren't related by symmetry, so they can differ in energy, and their dipoles needn't be opposite.", "lattice_constant_A": {"r²SCAN+rVV10": 3.682, "rev-vdW-DF2": 3.667, "optB86b-vdW": 3.662, "LDA": 3.613}, "binding_energy_in_the_lower_hollow_meV_per_A2": {"r²SCAN+rVV10": 16.99, "LDA": 12.43}, "stackings": {"first hollow": {"sites": "AbC AbC", "spacing_A": {"r²SCAN+rVV10": 3.018, "rev-vdW-DF2": 2.93, "optB86b-vdW": 2.939, "LDA": 2.783}, "potential's_step_mV": {"r²SCAN+rVV10": -20.2, "rev-vdW-DF2": 23.9, "optB86b-vdW": 30.7, "LDA": 8.1, "HSE06-D3(BJ)": -21.7}, "upward_force_left_on_the_upper_layer_eV_per_A_per_cell": {"HSE06-D3(BJ)": -0.11}, "electrons_moved_up_1e12_per_cm2": {"r²SCAN+rVV10": [-0.88]}, "shear_mode_of_rigid_layers_per_cm": {"r²SCAN+rVV10": 17.7, "rev-vdW-DF2": 18.5, "optB86b-vdW": 18.3, "LDA": 19.6}, "breathing_mode_of_rigid_layers_per_cm": {"r²SCAN+rVV10": 34.8, "rev-vdW-DF2": 36.5, "optB86b-vdW": 36.0, "LDA": 39.8}, "gap_eV": {"r²SCAN+rVV10": 0.843, "rev-vdW-DF2": 0.436, "optB86b-vdW": 0.43, "LDA": 0.261, "HSE06": 1.252}, "valence_and_conduction_edges_against_the_vacuum_above_eV": {"r²SCAN+rVV10": [-6.149, -5.306], "rev-vdW-DF2": [-5.901, -5.465], "optB86b-vdW": [-5.853, -5.423], "LDA": [-5.819, -5.558], "HSE06": [-6.366, -5.114]}, "their_places": {"r²SCAN+rVV10": ["Γ, with 0% and 100% on the layers from the bottom", "M, with 98% and 2% on the layers from the bottom"], "rev-vdW-DF2 with spin–orbit coupling": ["Γ, with 0% and 100% on the layers from the bottom", "M, with 96% and 4% on the layers from the bottom"], "HSE06": ["Γ, with 0% and 100% on the layers from the bottom", "M, with 98% and 2% on the layers from the bottom"]}}, "second hollow": {"sites": "AbC BcA", "energy_over_the_first_hollow_meV_per_cell": {"r²SCAN+rVV10": 20.78, "optB86b-vdW": 26.36, "LDA": 37.71, "HSE06-D3(BJ)": 30.75}, "spacing_A": {"r²SCAN+rVV10": 3.14, "rev-vdW-DF2": 3.079, "optB86b-vdW": 3.085, "LDA": 2.972}, "potential's_step_mV": {"r²SCAN+rVV10": -38.2, "rev-vdW-DF2": 1.3, "optB86b-vdW": 8.5, "LDA": -22.5, "HSE06-D3(BJ)": -36.9}, "upward_force_left_on_the_upper_layer_eV_per_A_per_cell": {"HSE06-D3(BJ)": -0.104}, "electrons_moved_up_1e12_per_cm2": {"r²SCAN+rVV10": [-0.41]}, "shear_mode_of_rigid_layers_per_cm": {"r²SCAN+rVV10": 11.6, "rev-vdW-DF2": 10.6, "optB86b-vdW": 10.7, "LDA": 8.0}, "breathing_mode_of_rigid_layers_per_cm": {"r²SCAN+rVV10": 33.0, "rev-vdW-DF2": 33.6, "optB86b-vdW": 33.4, "LDA": 33.7}, "gap_eV": {"r²SCAN+rVV10": 0.78, "LDA": 0.153, "HSE06": 1.186}, "valence_and_conduction_edges_against_the_vacuum_above_eV": {"r²SCAN+rVV10": [-6.144, -5.363], "LDA": [-5.808, -5.655], "HSE06": [-6.361, -5.176]}, "their_places": {"r²SCAN+rVV10": ["Γ, with 0% and 100% on the layers from the bottom", "M, with 88% and 12% on the layers from the bottom"], "rev-vdW-DF2 with spin–orbit coupling": ["Γ, with 0% and 100% on the layers from the bottom", "M, with 83% and 17% on the layers from the bottom"], "HSE06": ["Γ, with 0% and 100% on the layers from the bottom", "M, with 83% and 17% on the layers from the bottom"]}}, "bridge": {"sites": "midway between the hollows", "energy_over_the_first_hollow_meV_per_cell": {"r²SCAN+rVV10": 23.2, "LDA": 31.22, "HSE06-D3(BJ)": 34.79}, "spacing_A": {"r²SCAN+rVV10": 3.16, "LDA": 2.96}, "potential's_step_mV": {"r²SCAN+rVV10": -27.0, "LDA": -3.4, "HSE06-D3(BJ)": -27.1}, "upward_force_left_on_the_upper_layer_eV_per_A_per_cell": {"HSE06-D3(BJ)": -0.103}}, "eclipsed": {"sites": "AbC CaB", "energy_over_the_first_hollow_meV_per_cell": {"r²SCAN+rVV10": 73.92, "optB86b-vdW": 75.46, "LDA": 68.06, "HSE06-D3(BJ)": 115.35}, "spacing_A": {"r²SCAN+rVV10": 3.579, "rev-vdW-DF2": 3.466, "optB86b-vdW": 3.47, "LDA": 3.334}, "potential's_step_mV": {"r²SCAN+rVV10": -19.0, "rev-vdW-DF2": 27.2, "optB86b-vdW": 33.7, "LDA": 10.5, "HSE06-D3(BJ)": -19.4}, "upward_force_left_on_the_upper_layer_eV_per_A_per_cell": {"HSE06-D3(BJ)": -0.093}}}, "sliding_between_the_hollows": {"change_in_the_step_from_the_first_to_the_second_mV": {"r²SCAN+rVV10": -17.9, "rev-vdW-DF2": -22.6, "optB86b-vdW": -22.2, "LDA": -30.6, "HSE06-D3(BJ)": -15.2}, "half_the_change_in_polarisation_pC_per_m": {"r²SCAN+rVV10": 0.079, "rev-vdW-DF2": 0.1, "optB86b-vdW": 0.098, "LDA": 0.135, "HSE06-D3(BJ)": 0.067}, "methods_agree_on_that_change's_sign": "yes", "methods_agree_on_the_lower_hollow": "yes", "barrier_from_the_lower_hollow_meV_per_cell": {"r²SCAN+rVV10": 25.06, "LDA": 38.37}, "barrier_from_the_lower_hollow_meV_per_A2": {"r²SCAN+rVV10": 2.135, "LDA": 3.395}, "barrier_from_the_higher_hollow_meV_per_cell": {"r²SCAN+rVV10": 4.28, "LDA": 0.67}, "largest_shear_stress_out_of_the_lower_hollow_MPa": {"r²SCAN+rVV10": 414.0, "optB86b-vdW": 464.0, "LDA": 566.0}}, "r²SCAN+rVV10_along_the_long_diagonal": {"shift_from_the_eclipsed_stacking_A": [0.0, 1.063, 2.126, 2.657, 3.188, 3.72, 4.251, 5.314], "energy_meV_per_cell": [73.92, 47.11, 0.0, 10.89, 23.2, 24.27, 20.78, 50.54], "spacing_A": [3.579, 3.345, 3.018, 3.081, 3.16, 3.171, 3.14, 3.372], "potential's_step_mV": [-19.0, -19.2, -20.2, -21.5, -27.0, -34.0, -38.2, -23.2]}, "r²SCAN+rVV10_structure_in_the_first_hollow": {"cell_A": [[3.1885, -1.8409, 0.0], [3.1885, 1.8409, 0.0], [0.0, 0.0, 24.0]], "fractional_positions": {"S": "0.0000 0.0000 0.3146; 0.6667 0.6667 0.4347; 0.0000 0.0000 0.5604", "Zr": "0.3333 0.3333 0.3746", "Hf": "0.3333 0.3333 0.6183", "Se": "0.6667 0.6667 0.6853"}}, "run_times": ["r²SCAN+rVV10 relaxation in VASP, 15 runs (3 to 6 atoms): 47 to 664 s each on 8 vCPUs (AMD EPYC, Intel Xeon).", "r²SCAN+rVV10 relaxation in VASP, 6 runs (6 atoms): 320 to 499 s each on 16 vCPUs (AMD EPYC, Intel Xeon).", "r²SCAN+rVV10 single point and bands in VASP, 2 runs (6 atoms): 163 to 225 s each on 16 vCPUs (AMD EPYC).", "r²SCAN+rVV10 single points in VASP, 2 runs (6 atoms): 594 to 709 s each on 8 vCPUs (AMD EPYC, Intel Xeon).", "rev-vdW-DF2 relaxation in VASP, 18 runs (3 to 6 atoms): 35 to 1,062 s each on 8 vCPUs (AMD EPYC, Intel Xeon).", "rev-vdW-DF2 single point and bands in VASP, 2 runs (6 atoms): 103 to 148 s each on 8 vCPUs (AMD EPYC).", "rev-vdW-DF2 single point and bands with spin–orbit coupling in VASP, 2 runs (6 atoms): 212 to 695 s each on 16 vCPUs (AMD EPYC).", "rev-vdW-DF2 single points in VASP, 2 runs (6 atoms): 311 to 345 s each on 8 vCPUs (AMD EPYC).", "optB86b-vdW relaxation in VASP, 18 runs (3 to 6 atoms): 28 to 575 s each on 8 vCPUs (AMD EPYC, Intel Xeon).", "optB86b-vdW single point and bands in VASP, 2 runs (6 atoms): 88 to 118 s each on 8 vCPUs (Intel Xeon).", "optB86b-vdW single points in VASP, 2 runs (6 atoms): 291 to 304 s each on 8 vCPUs (AMD EPYC).", "LDA relaxation in VASP, 18 runs (3 to 6 atoms): 13 to 855 s each on 8 vCPUs (AMD EPYC, Intel Xeon).", "LDA single point and bands in VASP, 2 runs (6 atoms): 125 to 139 s each on 8 vCPUs (AMD EPYC).", "LDA single points in VASP, 2 runs (6 atoms): 176 to 290 s each on 8 vCPUs (AMD EPYC).", "HSE06-D3(BJ) single point in VASP, 4 runs (6 atoms): 1,215 to 2,384 s each on 32 vCPUs (AMD EPYC, Intel Xeon).", "r²SCAN+rVV10 single points with spin in VASP, 2 runs (6 atoms): 463 to 741 s each on 8 vCPUs (AMD EPYC, Intel Xeon).", "r²SCAN+rVV10 single points of the layers, together and alone, in VASP, 2 runs (6 atoms): 159 to 229 s each on 8 vCPUs (AMD EPYC)."]}